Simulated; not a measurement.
{"formula": "Mg16Al12Si", "space_group": "Cm", "property": "Bader charges", "method": {"name": "r²SCAN, with Bader's analysis of the density", "program": "our DFT code", "known_error": "In our tests on over 100 crystals, our DFT code's and VASP's mean charges of an element differed by 0.01 e in the median, and by about 0.3 e at most, in perchlorates, where our DFT code's match a calculation with all the electrons."}, "notes": ["Sites are numbered by element in the order of the structure's list, and are given only where an element's atoms differ by 0.05 e or more.", "A Bader charge is not an oxidation state: in a salt it's usually smaller, and in an alloy it also counts how the atoms share the space.", "Our own script averages the atoms' charges, and gives any maximum of the density on a bond between two like atoms of a non-metal or metalloid to those atoms.", "Electrons between the atoms, as in an electride, count as an atom's unless the density has a maximum there."], "values": {"mean_charges_e": {"Mg": 1.39, "Al": -1.65, "Si": -2.48}, "charges_of_unlike_sites_e": {"Mg1": 1.45, "Mg2": 1.51, "Mg3": 1.36, "Mg4": 1.37, "Mg5": 1.36, "Mg6": 1.42, "Mg7": 1.4, "Mg8": 1.41, "Mg9": 1.4, "Mg10": 1.31, "Al1": -1.95, "Al2": -0.85, "Al3": -1.82, "Al4": -1.89, "Al5": -1.24, "Al6": -1.71, "Al7": -1.81}, "mean_basin_volumes_Å3": {"Mg": 8.1, "Al": 33.3, "Si": 36.6}}, "structure": {"cell": {"a": 10.401, "b": 14.545, "c": 9.001, "beta": 123.87}, "sites": [["Mg", "2a", 0, 0, 0], ["Mg", "2a", 0.0042, 0, 0.3508], ["Mg", "2a", 0.3151, 0, 0.0577], ["Mg", "2a", 0.3637, 0, 0.678], ["Mg", "4b", 0.0187, 0.3118, 0.6637], ["Mg", "4b", 0.0448, 0.3678, 0.357], ["Mg", "4b", 0.203, 0.2026, 0.0283], ["Mg", "4b", 0.3306, 0.3231, 0.3589], ["Mg", "4b", 0.3487, 0.3396, 0.7502], ["Mg", "4b", 0.4483, 0.1531, 0.9504], ["Al", "2a", 0.6436, 0, 0.1824], ["Al", "2a", 0.8223, 0, 0.5405], ["Al", "4b", 0.0976, 0.0934, 0.715], ["Al", "4b", 0.1843, 0.1865, 0.5301], ["Al", "4b", 0.2338, 0.4068, 0.991], ["Al", "4b", 0.2668, 0.0921, 0.3333], ["Al", "4b", 0.4988, 0.3128, 0.1625], ["Si", "2a", 0.6685, 0, 0.6965]], "relaxed_in": "r²SCAN", "starting_structure": "a calculated one from the Alexandria database"}, "ground_state": {"method": "r²SCAN", "program": "our DFT code", "energy_above_hull_meV_per_atom": 36, "magnetic_order": "none"}, "run_times": {"this_property": ["Our DFT code, r²SCAN single point with Bader charges (29 atoms, 180 k-points): 36 s on 16 vCPUs (AMD EPYC)."]}}